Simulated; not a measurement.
{"formula": "MgIrB", "space_group": "P-6m2", "property": "optical response and colour of a metal", "method": {"name": "r²SCAN", "program": "dft", "known_error": "In our tests on 21 metals, its reflectance near 633 nm missed the measured one by 4 percentage points in the median, but by 19 to 28 in copper, TiN and AuAl₂, and in an earlier test by 38 in VN."}, "notes": ["The spectrum is that of independent particles, without local fields or spin–orbit coupling. The free electrons' damping isn't calculated, but taken as 0.1 eV. The transitions between bands are smeared by 0.1 eV, and their lifetimes, which would smooth peaks and dips, are left out.", "The lowest plasmon is taken as the first energy at which ε₁ rises through zero with an ε₂ under 2, or under 5 if that zero is sharp. The strongest peak of energy loss can lie far higher."], "caution": "The crystal's structure or ground state is in some doubt; see the notes after the results.", "values": {"unscreened_plasma_energy_of_free_electrons_eV": 7.02, "least_unscreened_plasma_energy_over_polarisations_eV": 6.61, "polarisation_of_plasmon_and_onset": "none, as they are those of the mean ε", "lowest_plasmon_eV": 2.2, "interband_onset_eV": 0.48, "width_of_clear_window_above_plasmon_eV": 0.0, "reflectance_percent": {"450 nm": 53, "550 nm": 40, "633 nm": 65, "650 nm": 72}, "permittivity_at_633_nm": {"ε1": -5.8, "ε2": 3.6}, "dip_in_reflectance": {"wavelength_nm": 570, "reflectance_percent": 36}, "interband_ε2": {"0.5 eV": 2.1, "0.75 eV": 64, "1 eV": 26, "1.25 eV": 9.7, "1.5 eV": 5.2, "2 eV": 2.7, "3 eV": 15, "5 eV": 7.3}, "plasmonic_quality_−ε1/ε2_at_633_nm": 1.6, "colour_CIELAB": {"L*": 72, "a*": 11, "b*": -8, "C*": 14}, "sunlight_absorbed_by_an_opaque_piece_percent": 30, "daylight_through_a_10_nm_film_percent": 59, "width_of_hyperbolic_range_eV": 0.46, "absorption_of_a_small_sphere_in_water_um2_per_um3": {"400 to 700 nm": 33, "700 to 1350 nm": 3.4}, "mean_interband_ε2_from_800_to_2500_nm": 24}, "structure": {"cell": {"a": 3.499, "c": 4.019}, "sites": [["Mg", "1a", 0, 0, 0], ["Ir", "1d", "1/3", "2/3", 0.5], ["B", "1f", "2/3", "1/3", 0.5]], "relaxed_in": "r²SCAN", "starting_structure": "a calculated one from the Alexandria database"}, "ground_state": {"method": "r²SCAN", "program": "dft", "energy_above_hull_meV_per_atom": 58, "magnetic_order": "none"}, "notes_on_the_results": {"notes": ["A reflectance is a flat surface's at normal incidence, and the colour is that of its mirror reflection in daylight. They and ε are means over polarisations. The film is free-standing, and the sunlight is AM1.5G. The sphere is far smaller than the wavelength, and a value for a range is a mean over photon energy. The dip is the lowest clear local minimum from 390 to 750 nm, and its place is only rough.", "The crystal is so anisotropic that the film is calculated from the whole tensor of ε, and not from its mean. The film's value is the daylight that passes through flat grains which are much wider than the wavelength, averaged over all their orientations, for unpolarised light that falls face on. A single crystal 10 nm thick would pass 53 to 65%, depending on its orientation. A film whose grains are far smaller than its thickness would pass 59%, by Bruggeman's effective medium. We haven't tested either model of the grains against a measured film, and grains of a size between them can give a value outside both.", "The free electrons' plasma energy is 7.02 eV (7.2 across c and 6.6 along c). With the transitions between bands, the lowest plasmon lies at 2.20 eV, where the mean ε₁ rises through zero and ε₂, with the free electrons' part, is 2.7. With such a loss a zero counts only if its width is under a fifth of its energy, and this one's width is 0.20 eV, which depends on the assumed damping. By axis, the lowest plasmons are: 2.08 eV across c and 3.06 eV along c.", "Up to 8 eV, the mean ε₂ of the transitions between bands has local peaks of 68 at 0.8 eV and 20 at 3.4 eV. It first reaches 1 at 0.48 eV. It is over 1 at the plasmon, so no clear window, in which it would stay under 1, opens there.", "At 633 nm, by axis, ε is −3.6 + 3.1i across c and −10 + 4.5i along c. Depending on the polarisation, it reflects 58% across c and 80% along c, a contrast of 22 points.", "Between 0.5 and 5 eV, a small sphere of it in water absorbs with its most prominent peak at 2.60 eV, where its cross-section for each volume is 66 μm² per μm³ and ε is −3.3 + 1.5i for the polarisation that absorbs most. The sphere's plasmon needs ε₁ near −3.5 and a small ε₂.", "From 2.17 eV to 2.63 eV the crystal is hyperbolic: ε₁ is negative for one polarisation and positive for another, and in both larger in size than ε₂. The loss matters least at 2.32 eV, where ε is 8.4 + 3.5i across c and −5.9 + 2.2i along c. Its lower end is set by the positive ε₁, and just beyond it ε is 2.5 + 2.6i across c. Its upper end is set by the positive ε₁, and just beyond it ε is 15 + 15i across c. The next widest such range is from 5.27 to 5.55 eV.", "The remaining notes are on the crystal's structure and ground state.", "Another structure of this formula, one from the Materials Project in space group P6_222, lies 58 meV per atom below the crystal."]}, "run_times": {"this_property": ["r²SCAN single point with independent-particle optics (3 atoms, 1,617 k-points, 35 bands, k·p interpolation between the k-points): 24 s on 4 vCPUs (Intel Xeon)."]}}